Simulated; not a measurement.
{"formula": "Cs2AgU2S6", "space_group": "C2/m", "property": "band gap", "method": {"name": "HSE06, without phonons or spin–orbit coupling", "program": "dft", "known_error": "We have no test on such magnets, and in our tests on four magnetic dioxides of actinides HSE06 missed the measured gap by 0.3 eV on average."}, "notes": ["HSE06 with spin–orbit coupling isn't set up here for magnets.", "Spin–orbit coupling, which is left out, splits a partly filled f shell, and may change this gap markedly.", "Coordinates of k are in the reciprocal axes of the conventional cell.", "The remaining notes are on the crystal's structure and ground state.", "A partly filled 5f shell has several states in r²SCAN, and a calculation can end in one that is up to 0.1 eV per atom above the lowest, with another gap and another ranking of the magnetic orders.", "The ground state's moments on uranium are the spins alone, without the orbital moments that spin–orbit coupling brings. The real moments on uranium, and their order, may be quite different, or they may vanish.", "r²SCAN puts the filled 5f levels of uranium too high and the empty ones too low, so the real gap may be much wider than r²SCAN's.", "r²SCAN+rVV10 can choose the wrong magnetic order, or give one to a crystal that really has none."], "caution": "The crystal's structure or ground state is in some doubt; see the notes after the results.", "values": {"band_gap_eV": 0.53, "gap_type": "direct", "valence_top_at": "zone-boundary point k = (0.5, 0.5, 0)", "conduction_bottom_at": "zone-boundary point k = (0.5, 0.5, 0)", "least_direct_gap_eV": 0.53, "band_gap_with_spin_orbit_eV": null}, "structure": {"cell": {"a": 6.848, "b": 11.991, "c": 8.403, "beta": 104.14}, "sites": [["Cs", "4g", 0, 0.1579, 0], ["Ag", "2c", 0, 0, 0.5], ["U", "4h", 0, 0.3344, 0.5], ["S", "4i", 0.2994, 0, 0.3192], ["S", "8j", 0.2317, 0.1791, 0.6801]], "relaxed_in": "r²SCAN+rVV10", "starting_structure": "a calculated one from the Alexandria database"}, "ground_state": {"method": "r²SCAN+rVV10", "program": "dft", "energy_above_hull_meV_per_atom": 43, "band_gap_eV": 0.15, "band_gap_with_spin_orbit_eV": 0.0, "magnetic_order": "ferromagnetic", "kind_of_order_is_decided_in_this_method": false}, "notes_on_the_results": {"notes": ["Both edges belong to the majority spin.", "The remaining notes are on the crystal's structure and ground state.", "The magnetic order is undecided, since an order that lay near or below parallel spins in rougher runs has no final run on this structure.", "A distortion to a lower symmetry shifts atoms by up to 0.01 Å, which is averaged out in the structure that is given."]}, "run_times": {"this_property": ["HSE06 single point with band energies, 3 runs (11 atoms, 3×3×3 k-mesh, spin-polarised): from 7.0 min to 9.8 min (both of those: bands at 8 k-points) on 16 vCPUs, summing to 25 min.", "PBEsol+U single point, 2 runs (11 atoms, 12 k-points, spin-polarised): 19 s to 2.5 min each on 4 vCPUs (Intel Xeon).", "PBEsol+U search for the lowest filling of the orbitals (11 atoms, 12 k-points, spin-polarised, light settings): 2.4 min on 4 vCPUs (Intel Xeon).", "Together these used 6.9 vCPU-hours."]}}